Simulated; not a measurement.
{"formula": "Rb2CeP2S7", "space_group": "C2", "property": "band gap and magnetic moments under pressure", "method": {"name": "r²SCAN+rVV10, from cells of slightly less and more volume with the shape and atoms relaxed, at 0 K", "program": "dft", "known_error": "In our tests of r²SCAN on nine mostly stiff crystals without moments, the gap's dE/d ln V was on average 1.0 eV from the measured one and its dE/dP 7 meV per GPa, though a soft crystal's error per GPa can be many times that, and those tests say nothing of a magnet's slopes."}, "notes": ["The remaining notes are on the crystal's structure and ground state.", "r²SCAN leaves the 4f electron of trivalent Ce at the Fermi level, which can make an insulator a metal. A partly filled 4f shell has several states in r²SCAN, and a calculation can end in one that is up to 0.1 eV per atom above the lowest.", "r²SCAN+rVV10 can choose the wrong magnetic order, or give one to a crystal that really has none."], "caution": "Some of these results are doubtful; see the notes after them.", "structure": {"cell": {"a": 22.787, "b": 6.771, "c": 8.805, "beta": 100.77}, "sites": [["Rb", "4c", 0.0307, 0, 0.2671], ["Rb", "4c", 0.1969, 1.0095, 0.8638], ["Ce", "4c", 0.1562, 0.5162, 0.4523], ["P", "4c", 0.0292, 0.5001, 0.6159], ["P", "4c", 0.2025, 0.9772, 0.2751], ["S", "4c", 0.0258, 0.5003, 0.2311], ["S", "4c", 0.0796, 0.7481, 0.6143], ["S", "4c", 0.0809, 0.2565, 0.6099], ["S", "4c", 0.155, 0.2255, 0.2029], ["S", "4c", 0.1582, 0.7391, 0.1676], ["S", "4c", 0.2144, 0.4993, 0.7766], ["S", "4c", 0.2123, 0.9282, 0.5095]], "relaxed_in": "r²SCAN+rVV10", "starting_structure": "a guess, made by putting other elements into another crystal's structure, and relaxing or resizing it with learned potentials"}, "values": {"gap_slope_with_pressure_meV_per_GPa": -45.5, "gap_slope_with_log_volume_eV": 0.58, "least_direct_gap_slope_with_log_volume_eV": 0.57, "log_moment_slope_with_log_volume": 0.01, "hydrostatic_bulk_modulus_GPa": 12.7}, "ground_state": {"method": "r²SCAN+rVV10", "program": "dft", "energy_above_hull_meV_per_atom": 9, "band_gap_eV": 0.92, "magnetic_order": "ferromagnetic", "kind_of_order_is_decided_in_this_method": false}, "notes_on_the_results": {"notes": ["With 2% less and more volume (steps of 0.02 in ln V), and the shape and atoms relaxed, in the same magnetic order, the pressure changes by +0.26 and −0.24 GPa, which is a bulk modulus of 12.7 GPa. Each 1% of volume changes a by 0.23%, b by 0.20% and c by 0.34%, and the angles too.", "The r²SCAN+rVV10 gap changes by −12 meV when squeezed and by +11 meV when stretched, so dE/d ln V is 0.58 eV and dE/dP is −45.5 meV per GPa.", "The gap stays direct, so the least direct gap has nearly the same slope.", "The integral of the spin density's size, which is 0.09 μB per atom, changes by −0.01% when squeezed and by +0.01% when stretched, so d ln m/d ln V is 0.01. The net moment doesn't change.", "Its elastic constants didn't settle whether the structure is mechanically stable, and these results are for it with its symmetry kept.", "A slope of under 1 eV in the volume is within the method's error, so even its sign is unsure.", "The remaining notes are on the crystal's structure and ground state.", "The crystal's relaxation moved far from the starting structure.", "The magnetic order is undecided, since the lowest states are too close to rank with confidence.", "The gap depends on the order: in r²SCAN+rVV10 and on the same k-points, another state, with opposed spins and no net moment, has a gap that is 0.07 eV wider.", "Beside the open 4f shell of trivalent Ce, the gap in r²SCAN+rVV10 usually opens at the 4f levels, and one of this size was typically a third of HSE06's in our tests."]}, "run_times": {"this_property": ["r²SCAN+rVV10 relaxation in a fixed cell, with its SCF unconverged, 9 runs (24 atoms, 72 k-points, spin-polarised): 4.8 to 13 min each on 16 vCPUs, summing to 89 min.", "r²SCAN+rVV10 relaxation in a fixed cell, 9 runs (24 atoms, 72 k-points, spin-polarised): from 5.9 min (4 steps) to 16 min (8 steps) on 32 vCPUs (AMD EPYC), summing to 91 min.", "r²SCAN+rVV10 single point with band energies, 3 runs (24 atoms, 72 k-points, bands at 29 k-points, spin-polarised): 5.8 to 43 min each on 16 vCPUs, summing to 56 min.", "Together these used 87 vCPU-hours."]}}